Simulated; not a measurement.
{"formula": "CoRh6Pt", "space_group": "C2/m", "property": "altermagnetism and spin splitting", "method": {"name": "r²SCAN", "program": "dft", "known_error": "Its classing of a given order agreed with a second analysis for all 137 antiferromagnets in our tests, so it is as sure as the calculated order and structure."}, "notes": ["The values leave out spin–orbit coupling.", "The remaining notes are on the crystal's structure and ground state.", "r²SCAN puts the magnetic metals Cr, Fe and Co too low in energy beside many of their compounds, so one that has been made can seem unstable, most of all where that element is among its competing phases.", "r²SCAN can give a metal moments that are too large, or that the real one lacks, and can choose the wrong order."], "structure": {"cell": {"a": 8.483, "b": 3.802, "c": 7.575, "beta": 116.47}, "sites": [["Co", "2a", 0, 0, 0], ["Rh", "4i", 0.2457, 0, 0.3668], ["Rh", "4i", 0.2514, 0, 0.8807], ["Rh", "4i", 0.4983, 0, 0.757], ["Pt", "2c", 0, 0, 0.5]], "relaxed_in": "r²SCAN", "starting_structure": "a calculated one from the Alexandria database"}, "values": {"is_altermagnet": false, "largest_spin_moment_within_a_sphere_μB": 2.24}, "ground_state": {"method": "r²SCAN", "program": "dft", "energy_above_hull_meV_per_atom": 35, "magnetic_order": "antiferromagnetic"}, "notes_on_the_results": {"notes": ["In the calculated order, spins are parallel out to 4.65 Å, and opposed in half of the Co–Co pairs at 7.10 Å and in all at 7.57 Å. The real crystal's pattern can be another.", "It isn't an altermagnet, since a translation takes one spin's atoms to the other's, which makes the two spins' bands the same at every k-point. None of the orders that were searched is one."]}}